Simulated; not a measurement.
{"formula": "CoW3(PO4)6", "space_group": "R3", "property": "electric field gradients and quadrupole couplings", "method": {"name": "r²SCAN+U (U = 2.3 eV on Co and 3 eV on W)", "program": "dft", "known_error": "In our tests on 74 crystals, none a known magnet or with a U, 83 quadrupole couplings lay typically 10% from the measured ones, but small ones can be far off, and in four salts with nearly degenerate d orbitals Fe's Mössbauer splittings were mostly 1.6 to 3 times too large."}, "notes": ["The gradients are for atoms at rest. Vzz is the tensor's principal value of largest size. A coupling is the size of eQVzz/h, for the isotope's tabulated quadrupole moment Q (Stone, IAEA, INDC(NDS)-0833, 2021). A site's number counts its element's sites in the structure's order.", "Spin–orbit coupling is left out, which can move the gradients at and beside W. In our tests it moved some heavy elements' by next to nothing, and Bi's in Bi₂Se₃ by over half.", "We haven't compared a gradient at W1, W2 and W3 with measurement, so the known error doesn't cover it.", "The gradients are those of the magnetic state, whose order, uneven filling of the orbitals or slight distortion can give a site a gradient or an asymmetry that the structure's symmetry forbids. Where it makes a site's atoms differ, the largest is given. An NQR line leaves out the hyperfine field of that order, which would split it.", "The remaining notes are on the crystal's structure and ground state.", "The gap in r²SCAN+U may be too narrow, but a U on Mo or W can also open a gap in a crystal that is really a metal.", "The magnetic orders were compared without spin–orbit coupling, which is strong on W, and can change which is lowest.", "r²SCAN+U can choose the wrong magnetic order, or give one to a crystal that really has none."], "caution": "The crystal's structure or ground state is in some doubt; see the notes after the results.", "values": {"sites": {"Co": {"Vzz_1e21_V_per_m2": 9.4, "asymmetry": 0.0, "Vzz_axis": "along c", "isotope": "59Co", "quadrupole_coupling_size_MHz": 95.5, "highest_NQR_line_MHz": 20.5}, "W1": {"Vzz_1e21_V_per_m2": -35.4, "asymmetry": 0.0}, "W2": {"Vzz_1e21_V_per_m2": 4.23, "asymmetry": 0.0}, "W3": {"Vzz_1e21_V_per_m2": -29.5, "asymmetry": 0.0}, "P1": {"Vzz_1e21_V_per_m2": -4.78, "asymmetry": 0.66}, "P2": {"Vzz_1e21_V_per_m2": -5.16, "asymmetry": 0.69}, "O1": {"Vzz_1e21_V_per_m2": 10.3, "asymmetry": 0.13, "isotope": "17O", "quadrupole_coupling_size_MHz": 6.35, "highest_NQR_line_MHz": 1.9}, "O2": {"Vzz_1e21_V_per_m2": 10.7, "asymmetry": 0.18, "isotope": "17O", "quadrupole_coupling_size_MHz": 6.62, "highest_NQR_line_MHz": 1.97}, "O3": {"Vzz_1e21_V_per_m2": 10.5, "asymmetry": 0.11, "isotope": "17O", "quadrupole_coupling_size_MHz": 6.5, "highest_NQR_line_MHz": 1.94}, "O4": {"Vzz_1e21_V_per_m2": 8.49, "asymmetry": 0.13, "isotope": "17O", "quadrupole_coupling_size_MHz": 5.26, "highest_NQR_line_MHz": 1.57}, "O5": {"Vzz_1e21_V_per_m2": 10.8, "asymmetry": 0.21, "isotope": "17O", "quadrupole_coupling_size_MHz": 6.67, "highest_NQR_line_MHz": 1.98}, "O6": {"Vzz_1e21_V_per_m2": 9.68, "asymmetry": 0.04, "isotope": "17O", "quadrupole_coupling_size_MHz": 5.99, "highest_NQR_line_MHz": 1.8}, "O7": {"Vzz_1e21_V_per_m2": 10.6, "asymmetry": 0.14, "isotope": "17O", "quadrupole_coupling_size_MHz": 6.54, "highest_NQR_line_MHz": 1.95}, "O8": {"Vzz_1e21_V_per_m2": 8.58, "asymmetry": 0.15, "isotope": "17O", "quadrupole_coupling_size_MHz": 5.31, "highest_NQR_line_MHz": 1.59}}}, "structure": {"cell": {"a": 8.602, "c": 21.789}, "sites": [["Co", "3a", 0, 0, -0.0013], ["W", "3a", 0, 0, 0.2176], ["W", "3a", 0, 0, 0.5011], ["W", "3a", 0, 0, 0.7162], ["P", "9b", 0.0051, 0.2841, 0.1071], ["P", "9b", -0.0012, 0.7149, 0.6104], ["O", "9b", -0.0176, 0.8142, 0.5526], ["O", "9b", 0.0504, 0.2098, 0.766], ["O", "9b", 0.0095, 0.8224, 0.2699], ["O", "9b", 0.069, 0.2233, 0.0545], ["O", "9b", 0.1483, 0.4696, 0.8348], ["O", "9b", 0.1464, 0.488, 0.12], ["O", "9b", 0.1769, 0.7199, 0.3331], ["O", "9b", 0.1805, 0.739, 0.6134]], "relaxed_in": "r²SCAN+U (U = 2.3 eV on Co and 3 eV on W)", "starting_structure": "a calculated one from the Materials Project"}, "ground_state": {"method": "r²SCAN+U", "program": "dft", "energy_above_hull_meV_per_atom": 17, "magnetic_order": "ferrimagnetic", "kind_of_order_is_decided_in_this_method": false}, "notes_on_the_results": {"notes": ["By Löwdin's projections, Co's d orbitals hold 7.16 electrons, and dxy + dx²−y² − (dxz + dyz)/2 − dz² is +0.34, with z along the axis of Vzz. These counts move charge from anions to cations, so they compare only between sites with like neighbours, and to about 0.03 electron. A positive imbalance makes Vzz more positive, but uneven p orbitals, which aren't counted, often outweigh it.", "The remaining notes are on the crystal's structure and ground state.", "The magnetic order is undecided, since the lowest states are too close to rank with confidence.", "The gap depends on the order: in r²SCAN+U and on the same k-points, another state, with opposed spins and no net moment, has a gap that is 0.13 eV wider.", "The electrons with a U may settle in several states, and this is the lowest that a search found in this cell."]}, "run_times": {"this_property": ["r²SCAN+U single point with electric field gradients (34 atoms, 98 k-points, spin-polarised): 67 s on 16 vCPUs (AMD EPYC).", "r²SCAN+U single point (34 atoms, 98 k-points, spin-polarised): 89 s on 16 vCPUs (AMD EPYC).", "Together these used 42 vCPU-minutes."]}}